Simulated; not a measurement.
{"formula": "NaCaAs", "space_group": "F-43m", "property": "orbital make-up of the electronic states", "method": {"name": "r²SCAN+rVV10, with Löwdin's projections of the states", "program": "our DFT code", "known_error": "In our tests on 61 crystals, our DFT code and VASP agreed within 0.05 eV on a centre and 1 point on a share nine times in ten, but another choice of orbitals often changes a share by 10 to 60% of itself, and typically moves a centre by 0.1 eV, or by 0.3 for an early metal's d and 0.7 for a metal's p."}, "notes": ["Our DFT code projects the states on free atoms' orbitals, made orthogonal by Löwdin's method, and our own script averages over energy, so counts and shares are approximate.", "A shell's centre is the mean energy of the middle 80% of its filled states, over all its element's atoms, and its marks are the means around their 10% and 90% points. Its count includes its share of the bonds, so a formally empty shell has one too.", "Energies are from the valence-band top, and states are counted down to −17 eV. A shell may have gaps between its marks, so its centre is a mean and needn't be a level. Weight in a distant band can pull a mark far out, and the centre too.", "The shares of the highest filled and the lowest empty state are means over any states that are degenerate with them. Those within 0.3 eV can differ, since a flatter band nearby can outweigh that state.", "The rest of the states lies in shells that aren't named, such as most elements' outer s, or in no orbital, as between the atoms. At the lowest empty state it is so large that the named shells are a poor description. Most metals' empty p shells aren't projected on, so their neighbours' counts and shares take in part of that weight.", "The empty d shell of Ca is projected on for the shares, and not for the counts.", "The d shell of Ca is wide enough to take in part of the neighbours' states, so its weight in the filled states can be too high.", "The remaining notes are on the crystal's structure and ground state.", "The gap in r²SCAN+rVV10 is typically 20 to 30% too narrow, by our tests."], "caution": "The crystal's structure or ground state is in some doubt; see the notes after the results.", "values": {"filled_shells": {"As 4s": {"electrons_per_atom": 1.8, "centre_eV": -8.67, "lower_mark_eV": -8.9, "upper_mark_eV": -8.4}, "As 4p": {"electrons_per_atom": 4.9, "centre_eV": -0.52, "lower_mark_eV": -1.5, "upper_mark_eV": -0.1}}, "shares_within_0.3_eV_of_the_valence_band_top_percent": {"As 4p": 82, "Ca 3d": 15, "the rest": 3}, "shares_within_0.3_eV_of_the_conduction_band_bottom_percent": {"Ca 3d": 58, "As 4s": 2, "As 4p": 2, "the rest": 39}, "shares_of_the_highest_filled_state_percent": {"As 4p": 78, "Ca 3d": 21, "the rest": 1}, "shares_of_the_lowest_empty_state_percent": {"Ca 3d": 54, "As 4s": 2, "the rest": 44}}, "structure": {"cell": {"a": 6.892}, "sites": [["Na", "4a", 0, 0, 0], ["Ca", "4b", 0.5, 0.5, 0.5], ["As", "4c", 0.25, 0.25, 0.25]], "relaxed_in": "r²SCAN+rVV10", "starting_structure": "a calculated one from the Materials Project"}, "ground_state": {"method": "r²SCAN+rVV10", "program": "our DFT code", "energy_above_hull_meV_per_atom": 8, "magnetic_order": "none"}, "notes_on_the_results": {"notes": ["The remaining notes are on the crystal's structure and ground state.", "The crystal lies 8 meV per atom above another structure of this formula, one from our own calculations in space group Pnma."]}, "run_times": {"this_property": ["Our DFT code, r²SCAN+rVV10 single point with density of states, 2 runs (3 atoms, 7×7×7 k-mesh, 14×14×14 k-mesh for the density of states): 8 to 10 s each on 4 vCPUs (AMD EPYC).", "Of these, the runs added for the analysis of the shells (methods run: r²SCAN+rVV10) used 40 vCPU-seconds.", "Of these, the runs added for the analysis of the band edges (methods run: r²SCAN+rVV10) used 32 vCPU-seconds.", "A calculation may also rest on runs that weren't added for it."]}}